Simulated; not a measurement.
{"material": "amorphous SiO₂/largely crystalline HfO₂ with an oxide layer of 50% Ga and 50% In, at 10.9×10¹⁴ cations/cm²", "family": "thinner and thicker dipole layers between amorphous silica and largely crystalline hafnia", "design": {"dopant": "In", "codopant": "Ga", "share": 50, "cations": 12}, "added_cations_1e14_per_cm2": {"Ga": 5.44, "In": 5.44}, "method": "Learned potentials made this structure. NEP89 quenched the two films, and PET-MAD relaxed them, and then, with every mass set to 25 u, melted the middle of the stack at 5000 K, held it at 3200 K for 4.5 ps, cooled it to 1400 K in 9 ps and then to 100 K, and relaxed it. r²SCAN at 500 eV (PAW, Γ point, dipole correction) then relaxed it for up to 12 steps, towards 0.12 eV/Å. Atoms tagged 0 stayed where the potentials put them, and those tagged 2 moved as one body. The undoped stacks' and crystalline oxides' values were calculated beforehand in the DFT code, with the same PAW files. A threshold shift is the vacuum step of a blank, which is the same stack with a layer of HfO₂, less this stack's. The blank's layer has as many cations as this one. What HSE06 adds to the blank is taken from a blank with eight. No cell was tested for whether bonds still join the silica to the hafnia.", "check_against_measurements": "At this dose the method failed its check. With La, Al and Y, mean shifts from the blank were 0.37 V off, where predicting no shift gives 0.29, though the three came out in the measured order. From the stack with no layer, which wasn't the check's zero, they were 0.20 V off. The measured values were interpolated or scaled from other doses, and the other elements and quantities are unchecked at this one. No measured shift was compared for Ga. No measured shift was compared for In.", "limits": "There is no silicon channel, gate metal or fixed charge, and the layer was put at the interface by hand. The potentials have no explicit long-range electrostatics. PET-MAD's energies favour large dipoles more than r²SCAN's do, so it probably exaggerates differences between layers. The slab's free faces can set its gap. The melt's height is fixed by an assumed volume for each oxide, which the added thickness mostly repeats.", "note": "This is one small glass. Its step scatters from glass to glass by 0.6 to 1.2 V, depending on the layer, so only the mean of many is a prediction. A state's shares are as the DFT code divides it among the atoms, and another division would give other shares.", "zero_of_the_shifts": "The blank only adds HfO₂ to HfO₂, which should shift nothing, yet its vacuum step lies 0.41 ± 0.05 V from that of the stack with no layer, for an unknown cause. So the zero of these shifts is unsure by about that much, and those from the blank were mostly more negative than the measured ones. This layer's mean shift is negative from the blank and positive from the stack with no layer, so the calculation doesn't show which way it moves a threshold.", "threshold_shift_of_all_cells_V": {"mean": -0.045, "standard_error": 0.074, "cells": 126, "mean_from_the_stack_with_no_layer": 0.359}, "r2SCAN": {"vacuum_step_hafnia_less_silica_eV": -2.229, "slab_gap_eV": 3.174, "highest_filled_state_shares": {"O": 0.94, "Si": 0.0, "Hf": 0.05, "In": 0.0, "Ga": 0.01}, "lowest_empty_state_shares": {"O": 0.56, "Si": 0.03, "Hf": 0.03, "In": 0.3, "Ga": 0.08}, "threshold_shift_V": 0.436, "largest_force_left_eV_per_angstrom": 0.335, "dopants": {"Ga": {"effective_coordination_number": 4.14, "oxygen_bond_angstrom": 1.874, "share_of_its_oxygens_on_Si": 0.42, "share_of_its_oxygens_on_Hf": 0.42}, "In": {"effective_coordination_number": 4.45, "oxygen_bond_angstrom": 2.115, "share_of_its_oxygens_on_Si": 0.43, "share_of_its_oxygens_on_Hf": 0.43}}, "Si_O_Si_bridges": 38, "oxygens_on_one_Si": 20, "O_O_bonds": 0}, "structure_from_the_learned_potentials": {"cell_angstrom": [10.5, 10.5, 30.0], "elements": "O O O O O O Si Si Si O O O Si O Si Si Si Si O O O O O Si O O O Si O O Si O O O Si O O O Si O O Si O O O O O Si Si O Si O O O O O Si O O Si O Si O Si Si Si O O Si O O O O Hf Hf O Hf Hf O O Hf O O O Hf O O O O O O O Hf O Hf O O O O O Hf Hf O O O Hf Hf Hf O Hf O Hf O O O Hf O Hf O O O O O Hf O O O O O Hf O O Hf O Hf O O O Hf O O Hf Hf O O O O O In In Ga O O O Ga Ga In O Ga O O In Ga O O In O O O O O In Ga O", "tags": "110011000000110100011000011101011011011011000001000010111000010101010111122221121222212121222121212221222112111121121212212111122212111111112212111111111111111111111111111111", "positions_angstrom": [[3.174, 4.736, 13.371], [3.712, 5.663, 10.936], [2.245, 6.961, 5.999], [9.739, 0.756, 5.212], [1.956, 1.29, 11.228], [8.788, 4.109, 14.874], [4.377, 3.445, 6.78], [8.325, 4.834, 6.56], [2.793, 5.748, 6.927], [3.972, 4.904, 6.148], [1.731, 2.239, 8.85], [9.006, 8.667, 5.54], [3.436, 0.71, 11.398], [4.375, 1.574, 12.335], [6.05, 4.673, 8.788], [10.04, 8.122, 13.442], [5.438, 9.182, 6.616], [8.047, 7.608, 6.337], [8.058, 1.578, 6.983], [5.066, 6.784, 13.126], [4.31, 8.068, 10.309], [2.16, 9.079, 7.749], [0.265, 2.458, 6.789], [9.608, 6.411, 8.571], [4.755, 3.789, 8.34], [6.86, 3.825, 9.874], [5.9, 9.343, 13.274], [9.662, 2.502, 11.795], [3.973, 8.956, 5.941], [9.96, 4.1, 11.645], [6.451, 1.424, 6.86], [6.119, 9.006, 16.006], [5.731, 6.208, 17.677], [10.213, 9.863, 7.419], [3.643, 6.015, 12.553], [10.105, 1.76, 10.423], [1.187, 9.284, 5.342], [5.683, 6.138, 9.298], [1.461, 1.353, 16.365], [9.506, 5.06, 7.673], [9.44, 6.161, 10.137], [4.23, 5.96, 16.947], [5.422, 9.258, 8.259], [1.712, 4.614, 7.399], [3.032, 2.526, 6.666], [6.487, 8.022, 6.21], [5.645, 2.652, 6.148], [4.178, 6.611, 9.669], [9.346, 2.083, 6.123], [3.34, 6.514, 8.24], [2.411, 8.58, 6.213], [6.914, 4.845, 7.407], [0.878, 9.048, 13.218], [8.411, 7.38, 7.946], [0.794, 10.044, 9.621], [8.784, 8.963, 12.945], [1.024, 1.164, 9.907], [0.404, 7.352, 8.342], [8.251, 6.157, 5.623], [1.647, 2.975, 7.421], [6.047, 0.08, 6.057], [2.464, 8.775, 13.175], [5.942, 1.275, 8.393], [9.356, 5.606, 11.652], [10.173, 9.781, 5.798], [5.472, 0.01, 9.308], [8.738, 3.546, 5.639], [4.034, 0.46, 9.912], [0.667, 8.96, 8.363], [7.798, 5.386, 12.089], [3.282, 9.676, 12.023], [5.23, 2.231, 15.339], [7.934, 1.034, 14.61], [1.965, 4.426, 23.256], [8.962, 4.42, 23.262], [0.213, 0.285, 22.964], [0.218, 7.01, 24.357], [6.974, 7.932, 20.692], [10.118, 7.639, 15.04], [7.216, 5.535, 22.977], [7.288, 7.621, 17.166], [7.216, 0.286, 22.971], [5.468, 5.866, 24.788], [0.198, 3.006, 22.773], [3.714, 1.757, 24.357], [7.278, 3.78, 19.167], [1.963, 0.617, 24.774], [8.016, 2.169, 11.894], [5.462, 3.054, 24.741], [2.112, 6.906, 20.497], [1.973, 8.31, 24.72], [3.732, 8.259, 22.768], [0.21, 1.758, 24.356], [2.65, 1.976, 15.428], [3.723, 7.012, 24.356], [1.421, 10.256, 16.826], [8.969, 8.307, 24.734], [5.125, 6.857, 20.502], [1.969, 5.87, 24.78], [1.957, 3.056, 24.723], [5.469, 9.671, 23.252], [0.352, 8.039, 20.68], [8.965, 0.612, 24.782], [3.718, 0.286, 22.962], [5.473, 8.308, 24.732], [7.379, 2.452, 20.709], [5.6, 0.034, 19.282], [5.468, 4.421, 23.265], [5.473, 9.373, 21.15], [3.684, 2.873, 20.68], [10.44, 0.855, 19.246], [4.035, 2.595, 16.963], [5.46, 0.611, 24.78], [8.989, 4.053, 21.108], [6.602, 8.719, 18.879], [7.212, 1.758, 24.364], [9.041, 1.549, 21.206], [8.964, 9.671, 23.255], [3.253, 5.988, 18.258], [8.971, 5.864, 24.786], [3.722, 3.007, 22.775], [8.911, 8.978, 20.697], [3.72, 5.534, 22.972], [1.826, 0.115, 19.048], [10.237, 6.332, 19.942], [5.375, 4.151, 21.2], [5.208, 0.997, 17.58], [8.956, 3.055, 24.74], [7.21, 3.004, 22.779], [1.967, 9.676, 23.248], [7.458, 6.147, 20.109], [0.215, 5.532, 22.971], [3.641, 8.199, 20.662], [2.014, 4.157, 20.921], [0.145, 2.59, 20.601], [7.496, 0.765, 19.309], [1.917, 9.439, 21.137], [3.287, 9.128, 14.494], [1.425, 5.497, 19.085], [5.359, 1.566, 20.592], [0.212, 8.257, 22.771], [7.221, 7.012, 24.363], [5.732, 5.117, 19.463], [7.222, 8.256, 22.774], [0.77, 8.842, 18.905], [2.236, 1.822, 17.813], [5.897, 3.893, 13.093], [4.318, 3.543, 18.876], [4.065, 2.977, 13.773], [7.583, 0.09, 12.698], [4.917, 8.276, 14.696], [4.131, 7.027, 15.8], [8.514, 6.063, 17.753], [0.056, 3.92, 19.022], [6.921, 3.68, 11.627], [9.338, 2.33, 14.736], [0.336, 8.405, 16.872], [10.498, 1.909, 16.086], [8.988, 10.195, 19.1], [10.062, 6.664, 12.65], [6.316, 10.069, 10.684], [6.771, 5.526, 13.944], [5.175, 8.837, 11.672], [8.864, 9.042, 17.567], [0.699, 6.276, 17.248], [9.558, 5.644, 15.974], [2.58, 7.234, 12.702], [4.182, 4.464, 16.317], [10.237, 1.947, 13.177], [2.118, 1.585, 20.49], [7.514, 6.694, 15.37], [6.285, 0.536, 15.737], [8.873, 5.055, 19.404], [3.685, 9.603, 19.171]]}, "structure_after_r2SCAN": {"cell_angstrom": [10.5, 10.5, 30.0], "elements": "O O O O O O Si Si Si O O O Si O Si Si Si Si O O O O O Si O O O Si O O Si O O O Si O O O Si O O Si O O O O O Si Si O Si O O O O O Si O O Si O Si O Si Si Si O O Si O O O O Hf Hf O Hf Hf O O Hf O O O Hf O O O O O O O Hf O Hf O O O O O Hf Hf O O O Hf Hf Hf O Hf O Hf O O O Hf O Hf O O O O O Hf O O O O O Hf O O Hf O Hf O O O Hf O O Hf Hf O O O O O In In Ga O O O Ga Ga In O Ga O O In Ga O O In O O O O O In Ga O", "tags": "110011000000110100011000011101011011011011000001000010111000010101010111122221121222212121222121212221222112111121121212212111122212111111112212111111111111111111111111111111", "positions_angstrom": [[2.812, 4.624, 13.186], [3.663, 5.623, 10.898], [2.245, 6.961, 5.999], [9.739, 0.756, 5.212], [1.84, 1.322, 11.204], [8.401, 3.902, 14.676], [4.377, 3.445, 6.78], [8.325, 4.834, 6.56], [2.793, 5.748, 6.927], [3.972, 4.904, 6.148], [1.731, 2.239, 8.85], [9.006, 8.667, 5.54], [3.315, 0.735, 11.314], [4.294, 1.597, 12.199], [6.05, 4.673, 8.788], [9.891, 7.992, 13.303], [5.438, 9.182, 6.616], [8.047, 7.608, 6.337], [8.058, 1.578, 6.983], [4.767, 6.545, 13.359], [4.266, 8.035, 10.352], [2.16, 9.079, 7.749], [0.265, 2.458, 6.789], [9.608, 6.411, 8.571], [4.755, 3.789, 8.34], [6.882, 3.788, 9.81], [5.814, 9.469, 13.184], [9.49, 2.394, 11.706], [3.973, 8.956, 5.941], [9.844, 3.98, 11.63], [6.451, 1.424, 6.86], [5.588, 8.492, 15.851], [5.153, 5.822, 17.311], [10.213, 9.863, 7.419], [3.421, 5.923, 12.495], [9.995, 1.716, 10.32], [1.187, 9.284, 5.342], [5.675, 6.124, 9.333], [0.956, 1.066, 16.22], [9.506, 5.06, 7.673], [9.371, 6.086, 10.104], [3.579, 5.517, 16.775], [5.422, 9.258, 8.259], [1.712, 4.614, 7.399], [3.032, 2.526, 6.666], [6.487, 8.022, 6.21], [5.645, 2.652, 6.148], [4.164, 6.595, 9.671], [9.346, 2.083, 6.123], [3.34, 6.514, 8.24], [2.411, 8.58, 6.213], [6.914, 4.845, 7.407], [0.706, 8.974, 13.125], [8.411, 7.38, 7.946], [0.779, 10.033, 9.623], [8.65, 8.817, 12.743], [0.947, 1.17, 9.862], [0.404, 7.352, 8.342], [8.251, 6.157, 5.623], [1.647, 2.975, 7.421], [6.047, 0.08, 6.057], [2.294, 8.754, 13.06], [5.942, 1.275, 8.393], [9.237, 5.482, 11.59], [10.173, 9.781, 5.798], [5.425, 0.024, 9.274], [8.738, 3.546, 5.639], [3.95, 0.413, 9.852], [0.667, 8.96, 8.363], [7.674, 5.276, 12.021], [3.134, 9.708, 11.97], [4.818, 1.898, 15.129], [7.524, 0.812, 14.475], [1.318, 4.052, 23.009], [8.315, 4.046, 23.015], [-0.434, -0.09, 22.717], [-0.429, 6.635, 24.11], [6.323, 7.566, 20.465], [9.913, 7.444, 14.864], [6.569, 5.161, 22.73], [6.817, 7.229, 17.039], [6.569, -0.088, 22.724], [4.82, 5.492, 24.541], [-0.45, 2.632, 22.526], [3.067, 1.382, 24.11], [6.62, 3.43, 18.928], [1.316, 0.242, 24.527], [7.846, 2.08, 11.739], [4.815, 2.68, 24.494], [1.484, 6.563, 20.267], [1.326, 7.935, 24.473], [3.085, 7.884, 22.521], [-0.438, 1.384, 24.109], [2.16, 1.589, 15.266], [3.076, 6.637, 24.109], [0.863, 9.976, 16.67], [8.322, 7.932, 24.487], [4.494, 6.496, 20.269], [1.322, 5.495, 24.533], [1.31, 2.682, 24.476], [4.822, 9.297, 23.005], [-0.291, 7.677, 20.442], [8.318, 0.237, 24.535], [3.071, -0.088, 22.715], [4.826, 7.934, 24.485], [6.698, 2.098, 20.445], [4.982, -0.348, 18.966], [4.821, 4.046, 23.018], [4.832, 9.002, 20.908], [3.084, 2.472, 20.429], [9.827, 0.498, 19.046], [3.55, 2.148, 16.723], [4.813, 0.237, 24.532], [8.324, 3.702, 20.87], [6.0, 8.369, 18.66], [6.565, 1.383, 24.117], [8.368, 1.2, 20.962], [8.317, 9.296, 23.008], [2.83, 5.387, 18.233], [8.324, 5.49, 24.539], [3.075, 2.633, 22.528], [8.277, 8.642, 20.5], [3.073, 5.159, 22.725], [1.244, -0.212, 18.866], [9.614, 5.956, 19.755], [4.741, 3.787, 20.939], [4.605, 0.463, 17.217], [8.309, 2.68, 24.492], [6.563, 2.63, 22.532], [1.32, 9.301, 23.001], [6.802, 5.839, 19.728], [-0.432, 5.158, 22.724], [3.014, 7.85, 20.43], [1.421, 3.808, 20.691], [-0.51, 2.206, 20.382], [6.862, 0.429, 19.057], [1.291, 9.081, 20.912], [3.133, 9.056, 14.395], [0.84, 5.089, 18.959], [4.715, 1.158, 20.343], [-0.435, 7.883, 22.524], [6.574, 6.637, 24.116], [5.037, 4.773, 19.184], [6.575, 7.881, 22.526], [0.196, 8.511, 18.716], [1.716, 1.502, 17.678], [5.67, 3.815, 12.956], [3.796, 3.049, 18.625], [3.841, 2.967, 13.662], [7.548, 0.012, 12.51], [4.28, 7.689, 14.829], [3.127, 6.702, 15.839], [8.012, 5.589, 17.507], [-0.562, 3.548, 18.829], [6.763, 3.578, 11.544], [8.887, 2.085, 14.613], [-0.156, 8.125, 16.722], [10.029, 1.722, 15.981], [8.358, 9.874, 18.907], [9.982, 6.532, 12.552], [6.258, 10.093, 10.636], [6.677, 5.296, 13.885], [5.026, 8.988, 11.642], [8.32, 8.647, 17.438], [0.279, 5.954, 17.136], [9.25, 5.372, 15.818], [2.442, 7.222, 12.568], [3.6, 4.071, 16.037], [9.915, 1.711, 13.093], [1.473, 1.235, 20.322], [7.401, 6.562, 15.21], [5.649, 0.009, 15.131], [8.242, 4.667, 19.162], [3.059, 9.233, 18.937]]}, "run_times": ["melt and quench of 2 cells with the learned potential PET-MAD, 64 runs (174 atoms): 2,272 to 5,808 s each on 4 vCPUs (AMD EPYC, Intel Xeon).", "r²SCAN relaxation, 127 runs (174 atoms): 98 to 1,355 s each on 16 vCPUs (AMD EPYC, Intel Xeon).", "HSE06 single point, 4 runs (174 atoms): 565 to 763 s each on 16 vCPUs (AMD EPYC)."]}